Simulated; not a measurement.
{"film": "amorphous Ga₂O₃", "defect": "an oxygen vacancy", "method": "Plane-wave PAW DFT in VASP 6.6.1, with the potentials In_d, Ga_d_GW, Zn, O and H, at 450 eV, in a periodic amorphous cell of about 72 metal atoms, made self-consistent at the one k-point (¼, ¼, ¼). Each run begins with a rough one in PBEsol, which in a charged cell gives a BRMIX warning, as it starts from neutral atoms. Every run is a single point at a structure that r²SCAN relaxed in our DFT code, in a cell that a learned potential had quenched. A defect's structure is a minimum from a search about one site. It needn't be the lowest there, nor its charge the stable one. The cell has one defect for about 100 O, and a uniform background cancels any charge. Its O are matched to the perfect film's by the least movement, which also names any vacant site, and a distance from the defect is from the nearest of that site and its H. r²SCAN and LAK are meta-GGAs, and HSE06 is a screened hybrid. A shift is a core electron's binding energy, as XPS sees it, less its element's mean in the perfect cell. An initial-state shift has no hole, and is that of the depth of r²SCAN's 1s level, for the metals too. A shift with the hole comes from the cost in total energy of taking an electron from one atom's O 1s, In 3d, Ga 2p or Zn 2p shell and out of the cell, while the valence electrons relax, without spin, and the atoms and the other core electrons are held. That cost less the 1s level's depth is set against its mean over eight O, or two atoms of that metal, drawn at random from the perfect cell, and the difference is added to the initial-state shift. A defect's cell is aligned with the perfect one on the levels of the half of the atoms that lie furthest from the defect. The atoms described are any hydroxyl's O, the nearest metal to any H on metal and, where electrons are trapped, the nearby metal or pair of metals whose spheres gain most s electrons in r²SCAN. Beside an H, those must also match the metals that hold the electrons in our DFT code. If that leaves no O or no metal, the most changed one is added, which is that within 4 Å whose 1s level the defect moves most, up or down. In, Ga and Zn count as bonded to O within 2.65, 2.35 and 2.5 Å, and to H within 2.45, 2.2 and 2.25, and H to O within 1.3.", "film's_making": "The film is modelled by 8 cubic, periodic and stoichiometric cells of 180 atoms, with no surface and no hydrogen of their own. A learned potential cooled each from a melt, at 10 K/ps from 1,900 to 700 K, at no pressure. r²SCAN relaxed the cells to zero pressure, though a cube keeps a shear stress of about 1 GPa, and aged them: it put a vacancy (neutral, and +2) or a proton at each O, or a hydride beside each metal atom, relaxed, undid that and relaxed again, and kept any form that was over 0.04 eV lower with no O–O or metal–metal bond. A wider search can still find lower ones. A sputtered or ALD film isn't made so, and its structure may differ.", "known_errors": "An initial-state shift can have the wrong sign beside a defect: in our first 450 or so defects, r²SCAN's hole added 0.4 to 1.0 eV at a hydroxyl, and took 0.3 to 1.0 eV from a metal with trapped electrons, 0.2 ± 0.1 from a hydride's metal and 0.1 ± 0.2 from an O beside a vacancy. Beside a charged defect that was alone, with no free carriers, the shifts would be roughly 0.2 eV higher for each positive charge and lower for each negative one, which can be 100% of them, and that isn't added. The few drawn atoms leave the zero of the shifts with a hole unsure by about 0.04 eV, or 8% of a shift of 0.5 eV. In five defects' cells, a cutoff of 600 eV or four k-points moved r²SCAN's shifts by at most 0.01 eV, or 2% of their mean size. Between gases, such shifts were within about 5% of those of PySCF with all electrons, though each metal had only two or three gases. No larger cell was tried, and no second code has repeated a film.", "lab_check": "Against hydroxyls' measured O 1s shifts in eight crystalline hydroxides and oxyhydroxides, r²SCAN's were 14% (0.16 eV) off on average, mostly too small, which passes our bar of 25%. LAK's and HSE06's were 12% off. In amorphous InGaZnO₄, ZnGa₂O₄ and ZnAl₂O₄, seven separations of O 1s from a metal's line, less the same in that metal's own oxide, were 92% (0.23 eV) off in r²SCAN, which misses that bar, though the sources themselves scatter by 0.1 to 0.3 eV. The shifts of metal–metal bonds in GaSe and InSe had the right sign and were 33% too small, but are too few for a test. No shift at a vacancy or a hydride was checked.", "series": "XPS shifts: oxygen vacancies in amorphous Ga₂O₃", "cell": {"name": "cell 7, site 179", "atoms_with_no_defect": "Ga72 O108", "side_Å": 12.8, "film's_density_g/cm³": 5.26}, "charge": "0", "metals_about_the_vacant_site_in_the_perfect_film": "Ga4", "atoms_within_4_Å_of_the_defect_or_described_below,_by_their_numbers_in_this_cell,_xyz_in_Å": "the vacant site: 0.00 0.00 0.00; O 115: -0.96 -0.48 0.96; Ga 35: 0.91 -1.14 1.37; Ga 53: 0.90 1.86 0.08; O 170: 1.65 0.57 1.15; Ga 27: -2.13 0.81 0.27; Ga 12: 0.51 -0.36 -2.21; O 143: 0.84 1.34 -1.74; O 97: -0.73 2.33 0.70; O 172: 1.75 -1.35 -1.26; O 142: -1.27 -0.80 -2.08; O 73: 0.52 -2.80 0.64; Ga 71: -1.43 -0.22 2.78; O 138: -2.50 1.81 -1.25; O 135: 0.18 -1.50 3.03; O 90: -3.51 -0.54 -0.03; Ga 41: 1.30 -3.17 -0.96; O 176: -2.73 1.21 2.02; Ga 38: 3.49 0.19 1.10; O 116: -0.25 0.99 3.53; O 118: 3.02 -1.59 1.38; O 102: 2.36 2.91 -0.34; Ga 20: -0.65 2.68 2.57; Ga 40: -1.44 -2.61 -2.44; Ga 22: -2.63 0.71 -2.81", "about_this_form": ["The perfect film here is a lower form of the cell, to which the search for this defect led, though the drawn atoms are the first form's.", "Ga 12 gains under 0.2 e of Bader charge in our DFT code's r²SCAN, or a tenth of the two trapped electrons, so it isn't counted as sharing them."], "atoms": [{"line": "O 1s of atom 90", "is": "the most changed O within 4 Å", "neighbours_(and_how_many_O_each_metal_has)": "Ga at 1.87 Å (4 O), Ga at 1.91 Å (3 O), Ga at 1.95 Å (5 O)", "from_the_defect_Å": 3.55, "in_the_perfect_film": "Ga at 1.84 Å (4 O), Ga at 1.92 Å (4 O), Ga at 1.95 Å (4 O)", "moved_from_there_Å": 1.68, "initial-state_shift_in_r²SCAN_eV": -0.04, "of_which_the_change_from_the_perfect_film_eV": -1.1, "shift_with_the_hole_eV": {"r²SCAN": -0.28, "LAK": -0.31, "HSE06": -0.32}}, {"line": "Ga 2p of atom 12", "is": "a metal that gains s electrons but holds little of the trapped ones", "neighbours": "O at 1.80, 1.83, 1.85 and 1.88 Å; nearest metal Ga at 2.90 Å", "from_the_defect_Å": 2.29, "in_the_perfect_film": "O at 1.84, 1.87, 1.88, 1.99 and 2.03 Å; nearest metal Ga at 2.98 Å", "moved_from_there_Å": 0.3, "s_electrons_gained_in_r²SCAN": 0.04, "initial-state_shift_in_r²SCAN_eV": 0.21, "of_which_the_change_from_the_perfect_film_eV": 0.34, "shift_with_the_hole_eV": {"r²SCAN": 0.22, "LAK": 0.23, "HSE06": 0.2}}], "other_atoms_within_4_Å": {"columns": "the atom (and its neighbours), its distance from the defect in Å, its initial-state shift in r²SCAN, and the change in that from the perfect film, in eV", "rows": ["O 115 (Ga3) 1.44 -0.47 -0.75", "Ga 35 (5 O) 2.00 -0.07 0.16", "Ga 53 (4 O, was 5 O) 2.06 0.08 0.47", "O 170 (Ga3) 2.09 0.19 0.87", "Ga 27 (5 O) 2.29 -0.28 -0.22", "O 143 (Ga3, was Ga4) 2.35 0.33 0.46", "O 97 (Ga3) 2.54 0.04 0.45", "O 172 (Ga3) 2.55 0.45 0.30", "O 142 (Ga3) 2.56 0.28 0.14", "O 73 (Ga3) 2.92 0.44 0.05", "Ga 71 (5 O) 3.13 -0.17 -0.32", "O 138 (Ga3) 3.33 0.14 -0.10", "O 135 (Ga3) 3.39 -0.53 -0.27", "Ga 41 (4 O) 3.56 0.51 0.08", "O 176 (Ga3, was Ga4) 3.60 -0.24 0.10", "Ga 38 (4 O, was 5 O) 3.67 -0.07 0.29", "O 116 (Ga3) 3.68 -0.87 -0.07", "O 118 (Ga3) 3.68 -0.28 0.06", "O 102 (Ga3) 3.76 -0.03 0.45", "Ga 20 (5 O, was 6 O) 3.78 -0.39 0.36", "Ga 40 (4 O) 3.85 0.32 -0.02", "Ga 22 (5 O) 3.91 0.24 0.06"]}, "initial-state_shifts_in_r²SCAN_of_the_cell's_107_O": {"mean_change_from_the_perfect_film_of_the_14_within_4_Å_eV": 0.04, "greatest_eV": {"here": 0.98, "at_the_same_sites_in_the_perfect_film": 1.06}, "number_over_+0.8_eV": {"here": 1, "at_the_same_sites_in_the_perfect_film": 3}}, "mean_seconds_for_one_hole_on_16_vCPUs,_with_the_last_two_starting_from_r²SCAN's_orbitals": {"the start in PBEsol": 238, "r²SCAN": 318, "LAK": 356, "HSE06": 2482}, "run_times": ["r²SCAN ground state, with core levels and field gradients, in VASP, 2 runs (179 to 180 atoms): 539 to 821 s each on 16 vCPUs (AMD EPYC, Intel Xeon).", "single points with a core hole in r²SCAN, then LAK, then HSE06, in VASP, 2 runs (179 atoms): 2,904 to 3,889 s each on 16 vCPUs (AMD EPYC, Intel Xeon).", "LAK ground state, with core levels and field gradients, in VASP (179 atoms): 701 s on 16 vCPUs (Intel Xeon).", "HSE06 ground state, with core levels and field gradients, in VASP (179 atoms): 3,160 s on 16 vCPUs (AMD EPYC)."]}